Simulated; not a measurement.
{"formula": "Au2(Se2O5)(SeO3)2", "space_group": "C2/c", "property": "point defect", "of": {"defect": "O vacancy", "site": ["O", "8f", 0.1285, 0.0451, 0.7537]}, "method": {"name": "r²SCAN supercell at one k-point, searched from several starting structures in PBEsol, corrected for its size, and set against HSE06's band edges", "program": "VASP 6.6.1, with our DFT code for the band edges and the permittivity, and pydefect 0.10.1 for the correction", "known_error": "Seven anion vacancies' levels were 0.6 eV from measured ones on average; formation energies were 0.5 eV off for Schottky and Frenkel pairs, nearly all in halides, and a like calculation of neutral oxygen vacancies was 0.8 eV off."}, "notes": ["The remaining notes are on the crystal's structure and ground state.", "In our tests on compounds of Rh, Ir, Pd, Pt or Au with oxygen or a halogen, the gap in r²SCAN was typically 30 to 50% narrower than HSE06's, which may itself be too wide."], "caution": "Some of these results are doubtful; see the notes after them.", "structure": {"cell": {"a": 20.503, "b": 4.189, "c": 13.412, "beta": 115.25}, "sites": [["Au", "4a", 0, 0, 0], ["Au", "4c", 0.25, 0.25, 0], ["Se", "8f", 0.0757, 0.2509, 0.2486], ["Se", "8f", 0.1675, 0.2377, 0.5877], ["O", "4e", 0, 0.0173, 0.25], ["O", "8f", 0.0342, 0.3575, 0.1096], ["O", "8f", 0.0966, 0.0102, 0.499], ["O", "8f", 0.1285, 0.0451, 0.7537], ["O", "8f", 0.1772, 0.4122, 0.4777], ["O", "8f", 0.2337, 0.0501, 0.1243]], "relaxed_in": "r²SCAN", "starting_structure": "a measured one from the Crystallography Open Database"}, "values": {"host_band_gap_eV": 2.98, "stable_charges": [2, 1, 0], "further_charges_may_be_stable": true, "transition_levels": [{"charges": "+2/+1", "above_valence_band_eV": 1.13, "below_conduction_band_eV": 1.85}, {"charges": "+1/0", "above_valence_band_eV": 1.62, "below_conduction_band_eV": 1.36}], "formation_energy_with_fermi_level_at_valence_band_top_eV": {"+2": -1.46, "+1": -0.33, "0": 1.3}, "formation_energy_with_fermi_level_in_mid_gap_eV": 1.16, "growth_for_these_energies": {"chemical_potentials_from_elements_at_0_K_eV": {"O": -0.44}, "in_equilibrium_with": ["elemental Au", "solid SeO₂ from the Materials Project"]}, "unpaired_electrons": {"+2": 0, "+1": 1, "0": 0}, "capture_of_a_carrier": {"charge_before": 0, "captures": "hole", "zero_phonon_line_eV": 1.62, "relaxation_energy_eV": 0.51, "mean_phonon_energy_meV": 58, "huang_rhys_factor": null, "classical_barrier_to_nonradiative_capture_eV": 0.6, "emission_peak_if_radiative_eV": 1.11, "emission_width_at_300_K_eV": 0.45}}, "ground_state": {"method": "r²SCAN", "program": "our DFT code", "energy_above_hull_meV_per_atom": 0, "magnetic_order": "none"}, "notes_on_the_results": {"notes": ["Charges from +2 to 0 were calculated, in a supercell of 102 atoms whose images lie 12.0 Å apart. There, at one mean-value k-point, away from Γ, VASP relaxed seven defect structures with PBEsol, and then, with r²SCAN, the best at each charge that the defect held. A relaxation stops, often at its first step in the second functional, once it is predicted to gain under 4 meV more in the first or 8 meV in the second, and that gain is counted. One that runs out of steps may have up to 50 meV left. The size correction (after Kumagai and Oba) uses a static permittivity of 5.4 to 10.7 by axis. Of three sites it is on the one that is lowest at a charge of +2, by 0.04 and 1.57 eV in PBEsol. Its other charges were started only there, and on another site its levels may differ. Of the six sites that O has, only three were calculated.", "Aligned by the mean electrostatic potential, HSE06's valence-band top lies 0.64 eV below r²SCAN's, and its conduction-band bottom 0.46 eV above r²SCAN's, whose gap is 1.88 eV with the supercell's settings. These values leave out spin–orbit coupling, which widens the ground state's gap by 0.05 eV. Unless it is said below, a deep level stays put while those edges move, so its depth changes by that edge's shift.", "At a charge of +2, its nearest Se (at first 1.63 Å away) moves about 0.25 Å outwards. At a charge of +1, with one unpaired electron and 74% of the atoms' spin on one Se and one O, its nearest Se (at first 1.63 Å away) moves about 0.4 Å outwards. At a charge of 0, its nearest Se (at first 1.63 Å away) moves about 0.05 Å inwards.", "By these energies the crystal can't form from O₂ at 1000 K and 1 bar (−1.10 eV for O), so the growth that needs the least of that gas is taken, whether or not it is the best.", "At a charge of 0 the defect can capture a hole from the valence-band top, which frees 1.62 eV. The atoms then move, by 6.5 amu^½ Å in mass-weighted distance, and give 0.51 eV to phonons, so the emission peaks at 1.11 eV. Of that relaxation, 0.14 eV is the correction for the cell's size, mostly for the ions' polarisation beyond it. The motion and its forces are only those within the cell. By the forces that set off that motion, the phonons' mean energy is 58 meV, and so the Huang–Rhys factor is 8.9. That makes the band 0.41 eV wide at half its height in the cold, and 0.45 eV at 300 K. The two states' parabolas cross 0.60 eV up, which is the classical barrier to capture without light. Any error in HSE06's gap passes into these energies. Stiff modes rule the phonons' mean energy, and far softer ones the atoms' motion, so that Huang–Rhys factor can't be trusted. The hole is taken from its band's edge, though by this method it first traps itself in this crystal, by 0.32 eV, which would lower the zero-phonon line by as much. In our tests in GaN, this method's emission peaks were 0.15 to 0.9 eV too low.", "No run was made at a negative charge, since the search stops where PBEsol shows no level of the defect's own for more electrons, so such a state isn't ruled out.", "With the Fermi level less than 0.73 eV above the valence-band top its energy is below zero, so it would form until it had pushed the Fermi level back.", "HSE06 often makes so wide a gap too narrow, by a few tenths of an eV or, in the widest, by over 2 eV, so levels may lie further from one edge or both than is given, and one just inside the true gap may be missed. The edges' error also passes into the formation energies of charged states, and of those with a shallow or localised carrier."]}, "run_times": {"this_property": ["Our DFT code, r²SCAN single point (34 atoms, 24 k-points): 18 s on 4 vCPUs (AMD EPYC).", "Our DFT code, HSE06 single point with band energies (34 atoms, 24 k-points, bands at 3 k-points): 4.2 min on 32 vCPUs (AMD EPYC).", "Our DFT code, r²SCAN single point with band energies (34 atoms, 48 k-points, bands at 4 k-points): 16 s on 16 vCPUs (AMD EPYC).", "Our DFT code, r²SCAN DFPT Γ-point phonons, permittivity and Born charges with their ground state (34 atoms, 40 k-points, further k-points of its own for the field's response): 3.6 min on 16 vCPUs (AMD EPYC).", "pydefect, finite-size charge corrections, 10 runs: 2 to 3 s each on 4 vCPUs, summing to 28 s.", "Its runs, timed or not, include those on the perfect crystal, and any on an element, but not those behind its hull of competing phases."]}}